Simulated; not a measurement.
{"material": "amorphous SiO₂/largely crystalline HfO₂ with an oxide layer of Cs", "family": "dipole layers between amorphous silica and largely crystalline hafnia", "design": {"dopant": "Cs", "codopant": null, "share": 50}, "added_cations_1e14_per_cm2": {"Cs": 7.26}, "method": "Learned potentials made this structure. NEP89 quenched the two films, and PET-MAD relaxed them, and then, with every mass set to 25 u, melted the middle of the stack at 5000 K, held it at 3200 K for 4.5 ps, cooled it to 1400 K in 9 ps and then to 100 K, and relaxed it. r²SCAN at 500 eV (PAW, Γ point, dipole correction) then relaxed it for up to 12 steps, towards 0.12 eV/Å. Atoms tagged 0 stayed where the potentials put them, and those tagged 2 moved as one body. The undoped stacks' and crystalline oxides' values were calculated beforehand in the DFT code, with the same PAW files. A threshold shift is the vacuum step of a blank, which is the same stack with a layer of HfO₂, less this stack's.", "check_against_measurements": "This method missed its check: for six elements, differences between mean shifts were 0.32 V off, where 0.25 was allowed and predicting no change gives 0.44. That supports a large change's direction, and not its size. The other quantities are unchecked. No measured shift was compared for Cs.", "limits": "There is no silicon channel, gate metal or fixed charge, and the layer was put at the interface by hand. The potentials have no explicit long-range electrostatics. PET-MAD's energies favour large dipoles more than r²SCAN's do, so it probably exaggerates differences between layers. The slab's free faces can set its gap. The melt's height is fixed by an assumed volume for each oxide, which the added thickness mostly repeats.", "note": "This is one small glass. Its step scatters from glass to glass by 0.6 to 1.2 V, depending on the layer, so only the mean of many is a prediction. A state's shares are as the DFT code divides it among the atoms, and another division would give other shares.", "zero_of_the_shifts": "The blank only adds HfO₂ to HfO₂, which should shift nothing, yet its vacuum step lies 0.26 ± 0.05 V from that of the stack with no layer, for an unknown cause. So the zero of these shifts is unsure by about that much, and those from the blank were mostly more negative than the measured ones.", "threshold_shift_of_all_cells_V": {"mean": -2.41, "standard_error": 0.131, "cells": 118, "mean_from_the_stack_with_no_layer": -2.133}, "r2SCAN": {"vacuum_step_hafnia_less_silica_eV": 1.891, "slab_gap_eV": 2.141, "highest_filled_state_shares": {"O": 0.95, "Si": 0.0, "Hf": 0.04, "Cs": 0.0}, "lowest_empty_state_shares": {"O": 0.65, "Si": 0.33, "Hf": 0.0, "Cs": 0.03}, "threshold_shift_V": -3.499, "largest_force_left_eV_per_angstrom": 0.035, "dopants": {"Cs": {"effective_coordination_number": 5.16, "oxygen_bond_angstrom": 3.048, "share_of_its_oxygens_on_Si": 0.31, "share_of_its_oxygens_on_Hf": 0.69}}, "Si_O_Si_bridges": 47, "oxygens_on_one_Si": 2, "O_O_bonds": 0}, "structure_from_the_learned_potentials": {"cell_angstrom": [10.5, 10.5, 30.0], "elements": "O O O Si O Si O Si O O O Si Si O Si O Si O O Si O O O Si Si O O O Si Si O Si O Si O Si O Si O Si O O Si O Si O O O O Si O O O O O O O O O O Si O Si O Si O O O O O Si O Hf Hf O Hf O O O O O O Hf O Hf Hf O Hf O Hf O O O O O Hf Hf Hf O O Hf O Hf O O O O Hf Hf O O O Hf O O O Hf O O Hf O O O Hf O O O O O O Hf O Hf O O O Hf O O Hf O O Hf O Cs Cs Cs Cs Cs Cs O O O Cs Cs O", "tags": "111010011010001111101001000000111001010101100100101101010011110010001110222112122122121111221112111212121121212122121122212221212111212212121221111111111111", "positions_angstrom": [[2.79, 5.593, 9.703], [4.073, 2.383, 11.753], [4.55, 0.755, 9.682], [3.048, 6.274, 8.273], [5.902, 6.168, 9.824], [3.704, 4.766, 5.808], [3.866, 1.414, 7.318], [5.201, 1.449, 11.002], [9.466, 0.651, 12.054], [5.513, 8.206, 5.193], [4.541, 5.199, 11.919], [8.765, 9.824, 6.126], [5.03, 0.634, 8.135], [2.208, 0.648, 5.369], [1.116, 8.012, 10.997], [6.469, 2.489, 10.933], [5.657, 7.4, 8.789], [5.861, 7.617, 11.987], [8.929, 1.793, 9.482], [8.962, 6.721, 6.317], [5.678, 10.473, 11.739], [8.94, 5.704, 7.597], [10.147, 10.12, 5.281], [2.005, 5.817, 11.074], [7.987, 1.631, 8.113], [7.657, 6.452, 5.346], [0.04, 3.918, 8.754], [5.44, 9.821, 7.244], [5.764, 9.775, 5.637], [8.961, 4.293, 8.393], [0.051, 8.801, 11.933], [6.357, 9.019, 11.217], [0.976, 1.223, 9.057], [3.611, 1.467, 5.718], [2.461, 5.691, 5.205], [5.83, 6.034, 11.427], [8.666, 0.412, 7.316], [9.976, 2.192, 12.424], [1.766, 6.825, 7.452], [0.755, 10.107, 8.937], [6.324, 6.992, 7.391], [8.124, 4.318, 9.789], [3.674, 3.883, 12.501], [6.371, 1.542, 8.185], [6.106, 6.777, 5.785], [0.205, 2.244, 13.797], [8.414, 3.063, 7.463], [5.112, 5.533, 5.382], [1.666, 9.072, 9.869], [1.471, 6.856, 5.843], [6.113, 8.744, 9.628], [9.795, 9.774, 9.656], [4.819, 0.511, 5.041], [2.191, 4.519, 12.017], [8.879, 8.308, 6.722], [7.024, 5.056, 11.938], [3.632, 4.993, 7.428], [3.628, 3.132, 5.395], [2.413, 7.321, 11.774], [3.825, 3.674, 14.04], [9.403, 9.778, 11.249], [7.942, 9.13, 11.479], [1.202, 9.896, 5.788], [1.726, 8.403, 5.308], [7.582, 3.703, 11.184], [1.096, 9.805, 7.392], [4.09, 7.516, 8.472], [7.354, 10.024, 5.309], [8.606, 3.123, 12.289], [0.345, 2.652, 11.104], [10.489, 2.426, 9.553], [10.402, 6.494, 5.575], [4.103, 9.471, 24.525], [9.36, 9.466, 24.537], [5.25, 0.718, 24.959], [2.805, 9.462, 20.807], [3.408, 5.544, 19.984], [0.324, 2.466, 23.14], [1.634, 7.814, 21.195], [5.575, 5.97, 23.14], [5.246, 4.221, 24.954], [6.754, 7.592, 21.404], [4.099, 5.967, 24.524], [8.106, 2.466, 22.954], [3.484, 8.648, 17.629], [1.441, 0.718, 23.422], [6.443, 6.013, 19.47], [1.368, 6.139, 19.803], [0.519, 4.843, 18.366], [8.08, 6.01, 20.711], [0.326, 9.468, 23.142], [8.101, 5.97, 22.953], [6.947, 0.585, 21.334], [1.294, 4.316, 21.215], [4.435, 0.255, 20.725], [1.436, 7.717, 23.418], [7.157, 1.651, 17.682], [4.325, 1.13, 18.839], [3.158, 2.682, 19.182], [2.81, 0.723, 24.897], [9.678, 3.419, 18.683], [0.003, 7.712, 24.952], [5.006, 6.132, 20.843], [5.245, 7.718, 24.955], [2.769, 9.249, 15.978], [7.515, 10.5, 16.69], [8.064, 0.718, 24.915], [6.894, 8.63, 17.301], [4.1, 2.467, 24.527], [8.708, 4.067, 20.283], [2.849, 5.964, 22.935], [5.118, 7.699, 16.903], [1.437, 4.216, 23.419], [2.855, 9.479, 22.937], [2.704, 10.179, 18.846], [5.581, 9.471, 23.145], [7.327, 2.507, 20.795], [9.809, 6.639, 20.136], [2.806, 4.219, 24.893], [9.358, 2.464, 24.536], [0.321, 5.965, 23.136], [6.455, 4.358, 21.395], [8.06, 7.719, 24.91], [6.691, 4.219, 23.436], [0.003, 4.215, 24.954], [1.645, 0.634, 21.33], [2.853, 2.466, 22.936], [5.305, 9.818, 18.469], [2.807, 7.72, 24.887], [8.39, 3.12, 17.075], [6.066, 9.391, 20.453], [8.413, 1.678, 19.288], [9.355, 5.964, 24.536], [2.106, 7.386, 18.361], [8.06, 4.217, 24.91], [8.11, 9.476, 22.954], [1.846, 2.53, 20.587], [0.007, 0.715, 24.957], [7.496, 8.798, 19.184], [6.695, 0.719, 23.439], [5.202, 1.738, 17.055], [5.58, 2.468, 23.146], [6.69, 7.719, 23.437], [8.205, 7.639, 16.363], [2.314, 0.126, 13.385], [3.88, 6.967, 14.435], [9.732, 9.759, 20.484], [9.403, 5.442, 15.338], [6.464, 1.805, 14.327], [4.839, 4.753, 17.473], [0.499, 2.109, 19.227], [5.966, 2.286, 19.376], [0.547, 6.499, 10.616], [10.43, 9.385, 16.887], [1.948, 2.624, 16.238], [4.398, 8.108, 20.554]]}, "structure_after_r2SCAN": {"cell_angstrom": [10.5, 10.5, 30.0], "elements": "O O O Si O Si O Si O O O Si Si O Si O Si O O Si O O O Si Si O O O Si Si O Si O Si O Si O Si O Si O O Si O Si O O O O Si O O O O O O O O O O Si O Si O Si O O O O O Si O Hf Hf O Hf O O O O O O Hf O Hf Hf O Hf O Hf O O O O O Hf Hf Hf O O Hf O Hf O O O O Hf Hf O O O Hf O O O Hf O O Hf O O O Hf O O O O O O Hf O Hf O O O Hf O O Hf O O Hf O Cs Cs Cs Cs Cs Cs O O O Cs Cs O", "tags": "111010011010001111101001000000111001010101100100101101010011110010001110222112122122121111221112111212121121212122121122212221212111212212121221111111111111", "positions_angstrom": [[2.784, 5.601, 9.694], [4.063, 2.409, 11.738], [4.544, 0.764, 9.67], [3.048, 6.274, 8.273], [5.872, 6.161, 9.823], [3.704, 4.766, 5.808], [3.866, 1.414, 7.318], [5.188, 1.465, 11.008], [9.454, 0.662, 12.037], [5.513, 8.206, 5.193], [4.507, 5.226, 11.928], [8.765, 9.824, 6.126], [5.03, 0.634, 8.135], [2.208, 0.648, 5.369], [1.147, 8.041, 11.016], [6.442, 2.51, 10.874], [5.656, 7.398, 8.803], [5.854, 7.633, 11.963], [8.929, 1.786, 9.466], [8.962, 6.721, 6.317], [5.698, 10.486, 11.707], [8.94, 5.704, 7.597], [10.147, 10.12, 5.281], [2.022, 5.842, 11.083], [7.987, 1.631, 8.113], [7.657, 6.452, 5.346], [0.04, 3.918, 8.754], [5.44, 9.821, 7.244], [5.764, 9.775, 5.637], [8.961, 4.293, 8.393], [0.072, 8.824, 11.937], [6.366, 9.029, 11.211], [0.977, 1.233, 9.047], [3.611, 1.467, 5.718], [2.461, 5.691, 5.205], [5.8, 6.045, 11.437], [8.666, 0.412, 7.316], [9.936, 2.205, 12.433], [1.766, 6.825, 7.452], [0.763, 10.115, 8.951], [6.324, 6.992, 7.391], [8.118, 4.323, 9.777], [3.645, 3.899, 12.512], [6.371, 1.542, 8.185], [6.106, 6.777, 5.785], [0.15, 2.28, 13.806], [8.414, 3.063, 7.463], [5.112, 5.533, 5.382], [1.687, 9.091, 9.866], [1.471, 6.856, 5.843], [6.127, 8.748, 9.609], [9.806, 9.78, 9.653], [4.819, 0.511, 5.041], [2.17, 4.525, 11.991], [8.879, 8.308, 6.722], [6.996, 5.064, 11.917], [3.632, 4.993, 7.428], [3.628, 3.132, 5.395], [2.45, 7.342, 11.766], [3.774, 3.69, 14.045], [9.413, 9.782, 11.256], [7.955, 9.122, 11.444], [1.202, 9.896, 5.788], [1.726, 8.403, 5.308], [7.549, 3.711, 11.173], [1.096, 9.805, 7.392], [4.09, 7.516, 8.472], [7.354, 10.024, 5.309], [8.564, 3.11, 12.258], [0.315, 2.662, 11.109], [10.484, 2.427, 9.565], [10.402, 6.494, 5.575], [3.915, 9.73, 24.626], [9.172, 9.725, 24.638], [5.062, 0.977, 25.06], [2.626, 9.714, 20.923], [3.259, 5.764, 20.084], [0.135, 2.725, 23.242], [1.449, 8.061, 21.257], [5.387, 6.229, 23.241], [5.058, 4.48, 25.055], [6.567, 7.846, 21.508], [3.911, 6.226, 24.626], [7.918, 2.725, 23.055], [3.328, 8.823, 17.749], [1.253, 0.977, 23.524], [6.266, 6.272, 19.569], [1.2, 6.366, 19.938], [0.318, 5.094, 18.445], [7.906, 6.277, 20.826], [0.138, 9.727, 23.243], [7.913, 6.229, 23.054], [6.753, 0.839, 21.43], [1.117, 4.573, 21.281], [4.258, 0.5, 20.803], [1.247, 7.976, 23.52], [7.01, 1.871, 17.815], [4.161, 1.34, 18.917], [2.986, 2.887, 19.252], [2.621, 0.982, 24.999], [9.497, 3.674, 18.831], [-0.185, 7.971, 25.053], [4.834, 6.373, 20.964], [5.057, 7.977, 25.057], [2.627, 9.344, 16.05], [7.366, 10.716, 16.807], [7.876, 0.977, 25.017], [6.731, 8.846, 17.441], [3.912, 2.726, 24.628], [8.514, 4.328, 20.412], [2.66, 6.223, 23.037], [4.969, 7.89, 17.009], [1.249, 4.475, 23.521], [2.666, 9.738, 23.038], [2.533, 10.379, 18.92], [5.393, 9.73, 23.246], [7.128, 2.766, 20.915], [9.629, 6.879, 20.23], [2.618, 4.478, 24.994], [9.169, 2.723, 24.638], [0.132, 6.224, 23.238], [6.244, 4.605, 21.488], [7.872, 7.978, 25.011], [6.503, 4.478, 23.537], [-0.186, 4.474, 25.056], [1.474, 0.889, 21.42], [2.665, 2.725, 23.037], [5.135, 10.02, 18.557], [2.618, 7.979, 24.989], [8.22, 3.35, 17.191], [5.894, 9.628, 20.577], [8.249, 1.938, 19.415], [9.167, 6.223, 24.637], [1.96, 7.55, 18.435], [7.871, 4.476, 25.011], [7.921, 9.735, 23.056], [1.709, 2.78, 20.7], [-0.181, 0.974, 25.058], [7.341, 9.036, 19.308], [6.507, 0.978, 23.541], [5.051, 1.944, 17.125], [5.392, 2.727, 23.247], [6.502, 7.978, 23.538], [7.997, 7.836, 16.447], [2.314, 0.318, 13.717], [3.9, 7.087, 14.575], [9.554, 10.039, 20.611], [9.266, 5.671, 15.576], [6.297, 1.818, 14.48], [4.733, 4.959, 17.637], [0.345, 2.383, 19.34], [5.79, 2.51, 19.463], [0.57, 6.535, 10.621], [10.291, 9.496, 17.068], [1.753, 2.924, 16.476], [4.213, 8.355, 20.644]]}, "run_times": ["melt and quench of 2 cells with the learned potential PET-MAD, 64 runs (156 atoms): 2,062 to 5,764 s each on 4 vCPUs (AMD EPYC, Intel Xeon).", "r²SCAN relaxation, 125 runs (156 atoms): 145 to 1,074 s each on 16 vCPUs (AMD EPYC, Intel Xeon).", "HSE06 single point, 4 runs (156 atoms): 440 to 993 s each on 16 vCPUs (AMD EPYC, Intel Xeon)."]}